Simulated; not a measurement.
{"what": "The passage of one Hf atom through monolayer h-BN with a single N vacancy.", "series": ["Metals through monolayer h-BN with a single N vacancy (the metal changes)", "Hf through openings in monolayer h-BN (the opening changes)"], "method": "Plane-wave PAW DFT in our DFT code, with a smooth cutoff about 510 eV, Gaussian smearing of 0.01 eV, a dipole correction and a search for lower electronic states at each minimum and top. Structures, and every value that names no other method, are from r²SCAN+rVV10 on Γ alone, at its own lattice constant. The values of HSE06+rVV10, rev-vdW-DF2, RPBE are single points at those structures, and not their own minima or saddles. HSE06's rVV10 has our DFT code's own fitted damping. RPBE has no dispersion. The periodic cell is neutral, with one guest, and the sheet free-standing, with no substrate, metal film or field. Energies are static, with no zero-point or thermal terms, and with collinear spin and no spin–orbit coupling.", "search": "The learned potential PET-MAD-S 1.6 proposed the structures: it dropped the atom on up to ten spots of each face (or of one, where they're alike) and put it at 16 random places in the sheet, all within 2.3 Å of the defect's middle, and relaxed 15 ways through, of which 1 had its minima relaxed in DFT. The minima and tops given here were then relaxed in r²SCAN+rVV10, with every atom free and the cell fixed, the tops by a climbing elastic band. The atom was also dropped into the widest channel in r²SCAN+rVV10 itself. The path is the lowest over all those hops, which may be joined through copies by symmetry. Hops that looked far lower than the highest weren't climbed. No path was tried on which the atom stays behind in place of one of the sheet's, so a lower route may exist.", "lab_check": "The barriers are unchecked, as we found no measured one for a metal's passage through a known opening. Against related measurements, mostly on supported sheets or bulk crystals, r²SCAN+rVV10 missed two of our marks. Taking a top under the free atom's energy plus 0.3 eV as passable, it gave 4 of 5 reported outcomes (3 of them inferred with DFT's help), but not the only one that was blocked, Au at bilayer silica. For K on graphene it gave a binding 46% (0.46 eV) stronger, and a height just over 7% lower, than those on graphite, against marks of 25% and 7%. It met our marks on 6 bond lengths in graphene's holes (1.2% off on average; 4 are EXAFS fits of N-doped carbon powders) and on adatoms' sites and magnetism (5 of 6 right, but not Co's site).", "known_errors": "The search can miss a lower path or minimum. A second one, with other random starts and twice the effort, moved 5 of 58 random cases' barriers by over 0.1 eV: one down by 0.4 eV (53%), and four up by 8 to 14%. Another learned potential led DFT to a barrier over 0.1 eV lower in 2 of 27 (by 4 to 5%), and to such a deeper minimum in 1 of 28 (by 7% of its binding). Cells about twice as large moved 10 barriers by 0.05 eV on average (1.5% of their mean, but 45% of the smallest), and their binding energies by up to 7%, though the cases that depend most on the k-mesh weren't among them. In 4 cases VASP, on the same structures, differed by up to 0.02 eV in the barrier (at most 8%) and up to 0.13 eV in the binding energy (29% of that one).", "definitions": "A minimum counts if the guest has pulled none of the sheet's atoms from its place and lies within 3.1 Å of the defect's axis, or else only where no other was found. A landing is the lowest such one that an atom dropped from that side relaxed into, which can lie within the sheet, or at which the proposed paths stopped at over 0.5 Å from the middle on that side, if the way from there has the same top. A barrier is the path's top over that landing, so it leaves out the energy to get away again afterwards. The binding energy is the free atom's and the empty sheet's, less that of the deepest minimum that counts, which needn't lie on the path. A height is over the sheet's middle plane, as that lies about the atom. The solid metal is hcp Hf.", "empty_sheet": {"cell": "B36N35", "unstrained_lattice_constant_A": 2.499, "faces_are_alike": false, "widest_straight_channel_radius_to_the_nuclei_A": 1.39, "buckling_A": 0.49, "cell_moment_muB": {"r²SCAN+rVV10": 1.0, "HSE06+rVV10": 1.0, "rev-vdW-DF2": 1.0, "RPBE": 1.0}, "highest_filled_and_lowest_empty_level_from_the_upper_vacuum_eV": {"r²SCAN+rVV10": [-3.67, -2.22], "HSE06+rVV10": [-3.92, -2.13]}, "about": "This is the lowest form that was found from starts near the plain cut. One whose atoms have hopped to other sites could be lower.", "largest_move_as_the_opening_relaxed_A": 0.35}, "free_atom_moment_muB": {"r²SCAN+rVV10": 2.0, "HSE06+rVV10": 2.0, "rev-vdW-DF2": 2.0, "RPBE": 2.0}, "outcome": "A trap lies on the path, out of which the atom has to climb about 3.3 eV in r²SCAN+rVV10, more than the barrier from above. On the way from below the atom meets a trap, out of which it has to climb about 3.5 eV in r²SCAN+rVV10, more than the barrier from that side. The highest hop stays outside the sheet, on one face, so the crossing itself is easier than the barrier. In r²SCAN+rVV10 the opening holds the atom 3.0 eV more tightly than the perfect sheet does, so getting away costs more than passing.", "energies": {"binding_energy_eV": {"r²SCAN+rVV10": 3.82, "HSE06+rVV10": 3.88, "rev-vdW-DF2": 3.81, "RPBE": 3.14}, "top_over_the_free_atom_eV": {"HSE06+rVV10": -1.88, "rev-vdW-DF2": -1.86, "RPBE": -1.34}, "deepest_minimum_over_the_solid_metal_eV": {"r²SCAN+rVV10": 2.87}, "deepest_minimum_over_an_adatom_on_the_perfect_sheet_eV": {"r²SCAN+rVV10": -2.96, "HSE06+rVV10": -3.1, "rev-vdW-DF2": -3.03, "RPBE": -3.02}, "top_over_an_adatom_on_the_perfect_sheet_eV": {"HSE06+rVV10": -1.1, "rev-vdW-DF2": -1.09, "RPBE": -1.22}}, "landing_from_above": {"height_A": 1.93, "nearest_neighbours_A": {"B": [2.26, 2.26, 2.29]}, "guest_hirshfeld_moment_muB": 0.64, "guest_bader_charge_e": 0.91, "largest_move_of_a_sheet_atom_A": 1.04, "cell_moment_muB": {"r²SCAN+rVV10": 1.0, "HSE06+rVV10": 1.0, "rev-vdW-DF2": 1.0, "RPBE": 1.0}, "highest_filled_and_lowest_empty_level_from_the_upper_vacuum_eV": {"r²SCAN+rVV10": [-4.05, -2.92], "HSE06+rVV10": [-4.25, -2.77]}}, "landing_from_below": {"height_A": -1.93, "nearest_neighbours_A": {"B": [2.26, 2.26, 2.3]}, "guest_hirshfeld_moment_muB": 0.64, "guest_bader_charge_e": 0.91, "largest_move_of_a_sheet_atom_A": 0.84, "cell_moment_muB": {"r²SCAN+rVV10": 1.0, "HSE06+rVV10": 1.0, "rev-vdW-DF2": 1.0, "RPBE": 1.0}, "highest_filled_and_lowest_empty_level_from_the_upper_vacuum_eV": {"r²SCAN+rVV10": [-4.47, -3.34], "HSE06+rVV10": [-4.75, -3.27]}}, "top_of_the_path": {"nearest_neighbours_A": {"N": [2.04, 2.29], "B": [2.15, 2.26, 2.37]}, "guest_hirshfeld_moment_muB": 0.17, "guest_bader_charge_e": 1.75, "sheet_bonds_opened": ["B–N from 1.48 to 3.69 Å"], "largest_move_of_a_sheet_atom_A": 2.37, "cell_moment_muB": {"r²SCAN+rVV10": 1.0, "HSE06+rVV10": 1.0, "rev-vdW-DF2": 1.0, "RPBE": 1.0}, "highest_filled_and_lowest_empty_level_from_the_upper_vacuum_eV": {"r²SCAN+rVV10": [-3.67, -2.5], "HSE06+rVV10": [-3.95, -2.33]}, "energy_of_bending_the_sheet_alone_eV": 8.2}, "lower_minimum_with_an_atom_of_the_sheet_out_of_its_place": {"under_the_deepest_that_counts_eV": 1.7, "height_A": 1.5, "from_the_axis_A": 1.77, "nearest_neighbours_A": {"N": [1.98, 1.98], "B": [2.1]}, "sheet_bonds_opened": ["B–N from 1.45 to 2.97 Å", "B–N from 1.48 to 2.97 Å"], "sheet_bonds_made": ["B–B from 2.44 to 1.65 Å", "B–B from 2.19 to 1.65 Å"]}, "path": {"about": "From above to below, in r²SCAN+rVV10. Energies count from the landing from above, and the images' include the smearing's entropy.", "steps": [{"minimum_eV": 0.0, "height_A": 1.93, "nearest_neighbours_A": {"B": [2.26, 2.26, 2.29]}}, {"hop": "climbed", "top_eV": 1.16, "images_height_A": [1.93, 1.83, 1.78, 1.51, 1.1, 1.1], "images_eV": [0.0, 1.16, 0.88, 0.61, -1.01, -1.45], "images_cell_moment_muB": [1.0, 1.0, 1.0, 1.0, 1.0, 1.0]}, {"minimum_eV": -1.45, "height_A": 1.1, "nearest_neighbours_A": {"N": [1.97, 1.98], "B": [2.2, 2.53, 2.54, 2.76, 2.76]}}, {"hop": "climbed", "top_eV": 1.83, "images_height_A": [1.1, 1.18, 1.8, 1.84, 1.69, 1.13, 1.21, 1.11, 1.04], "images_eV": [-1.45, -1.29, 0.41, 0.86, 1.3, 1.6, 1.83, 1.14, 0.94], "images_cell_moment_muB": [1.0, 1.0, 1.0, 1.0, 1.0, 1.0, 1.0, 1.0, 1.0]}, {"minimum_eV": 0.94, "height_A": 1.04, "nearest_neighbours_A": {"N": [2.05, 2.06], "B": [2.23, 2.42, 2.46]}}, {"hop": "climbed", "top_eV": 1.01, "images_height_A": [1.04, 0.9, 0.88, 1.29, 1.41, 0.51, -0.59, -0.99, -1.1], "images_eV": [0.94, 1.01, 0.85, -1.34, -1.58, 0.15, -1.03, -1.4, -1.45], "images_cell_moment_muB": [1.0, 1.0, 1.0, 1.0, 1.0, 1.0, 1.0, 1.0, 1.0], "its_dips_relaxed": [{"minimum_eV": -1.7, "height_A": 1.5, "nearest_neighbours_A": {"N": [1.98, 1.98], "B": [2.1]}}]}, {"minimum_eV": -1.45, "height_A": -1.1, "nearest_neighbours_A": {"N": [1.97, 1.98], "B": [2.2, 2.53, 2.53, 2.76, 2.76]}}, {"hop": "climbed", "top_eV": 1.16, "images_height_A": [-1.1, -1.16, -1.7, -1.83, -1.95, -1.95], "images_eV": [-1.45, -1.16, 1.03, 1.16, 0.95, 0.03], "images_cell_moment_muB": [1.0, 1.0, 1.0, 1.0, 1.0, 1.0]}, {"minimum_eV": 0.0, "height_A": -1.93, "nearest_neighbours_A": {"B": [2.26, 2.26, 2.3]}}], "crosses_this_far_from_the_axis_A": 1.2, "higher_paths_tops_eV": [1.96]}, "structures": {"about": "Cartesian positions in Å, from r²SCAN+rVV10, of the guest and of 24 of the sheet's atoms about its way.", "cell": [[14.996, 0.0, 0.0], [-7.498, 12.987, 0.0], [0.0, 0.0, 14.0]], "empty": ["B -1.09 0.70 0.12", "B -2.47 2.87 -0.01", "N -1.21 2.15 -0.03", "B 1.24 -3.60 -0.13", "B 0.00 -1.43 -0.35", "N 1.23 -2.14 -0.17", "B 1.09 0.70 0.12", "N 2.39 0.00 0.14", "B 0.00 2.91 -0.05", "N 1.21 2.15 -0.03", "N 0.00 4.34 -0.08", "B 2.47 -1.44 0.01", "B 3.68 0.71 0.12", "B 2.47 2.87 -0.01", "N 3.72 2.15 0.07", "N -4.96 0.00 0.12", "N -3.73 -2.16 0.03", "B -3.68 0.71 0.12", "N -2.39 0.00 0.14", "N -3.72 2.15 0.07", "B -1.24 -3.60 -0.13", "N 0.00 -4.33 -0.15", "B -2.47 -1.44 0.00", "N -1.23 -2.14 -0.17"], "landing_from_above": ["Hf -0.11 0.06 2.27", "B -1.25 0.72 0.38", "B -2.49 2.88 0.05", "N -1.23 2.16 0.18", "B 1.24 -3.60 0.09", "B -0.04 -1.55 0.69", "N 1.24 -2.17 0.30", "B 1.32 0.81 0.69", "N 2.50 0.01 0.30", "B 0.02 2.90 0.14", "N 1.27 2.20 0.25", "N 0.00 4.33 -0.03", "B 2.48 -1.43 0.24", "B 3.74 0.73 0.10", "B 2.51 2.90 0.05", "N 3.75 2.17 0.04", "N -4.99 0.00 -0.04", "N -3.75 -2.17 -0.03", "B -3.74 0.71 0.04", "N -2.49 -0.01 0.18", "N -3.74 2.16 0.02", "B -1.26 -3.63 0.05", "N 0.00 -4.34 0.04", "B -2.50 -1.47 0.14", "N -1.27 -2.20 0.25"], "landing_from_below": ["Hf -0.11 0.07 -2.27", "B -1.25 0.72 -0.38", "B -2.49 2.88 -0.05", "N -1.23 2.16 -0.18", "B 1.24 -3.60 -0.10", "B -0.04 -1.55 -0.69", "N 1.24 -2.17 -0.31", "B 1.32 0.81 -0.68", "N 2.50 0.01 -0.30", "B 0.02 2.90 -0.13", "N 1.27 2.21 -0.24", "N 0.00 4.33 0.03", "B 2.48 -1.43 -0.24", "B 3.74 0.73 -0.09", "B 2.51 2.90 -0.04", "N 3.76 2.17 -0.03", "N -4.99 0.00 0.03", "N -3.75 -2.17 0.03", "B -3.74 0.71 -0.05", "N -2.49 -0.01 -0.18", "N -3.74 2.16 -0.03", "B -1.26 -3.63 -0.05", "N 0.00 -4.34 -0.05", "B -2.50 -1.47 -0.14", "N -1.27 -2.20 -0.25"], "top_of_the_path": ["Hf -0.85 0.23 1.58", "B 0.16 2.12 1.54", "B -2.44 2.87 0.35", "N -1.10 2.22 0.47", "B 1.23 -3.64 0.05", "B -0.04 -1.55 0.44", "N 1.22 -2.21 0.25", "B 1.16 0.80 0.45", "N 2.43 0.02 0.39", "B -0.01 2.95 -0.15", "N 1.23 2.18 -0.11", "N -0.03 4.35 -0.44", "B 2.45 -1.44 0.30", "B 3.69 0.71 0.17", "B 2.50 2.89 -0.20", "N 3.72 2.16 -0.03", "N -5.02 -0.03 0.13", "N -3.79 -2.21 -0.08", "B -3.76 0.66 0.38", "N -2.60 -0.14 0.60", "N -3.70 2.13 0.38", "B -1.28 -3.66 -0.10", "N -0.02 -4.37 -0.07", "B -2.56 -1.51 0.20", "N -1.29 -2.23 0.11"]}, "run_times": ["relaxation with r²SCAN+rVV10 in our DFT code (2 atoms): 4 s on 8 vCPUs (AMD EPYC).", "starting structures, relaxed by the learned potential PET-MAD-S 1.6 (71 atoms): 65 s on 4 vCPUs (AMD EPYC).", "r²SCAN+rVV10 relaxations in our DFT code, with searches for lower electronic states, 27 runs (71 to 72 atoms): 63 to 388 s each on 16 vCPUs (AMD EPYC, Intel Xeon).", "a search for resting places and paths, by the learned potential PET-MAD-S 1.6 (72 atoms): 2,604 s on 8 vCPUs (AMD EPYC).", "r²SCAN+rVV10 climbing elastic band in our DFT code, with a search for lower electronic states at its top, 6 runs (72 atoms): 1,055 to 2,350 s each on 16 vCPUs (AMD EPYC, Intel Xeon).", "single points in our DFT code, with searches for lower electronic states, by r²SCAN+rVV10, rev-vdW-DF2, RPBE, 5 runs (1 to 72 atoms): 52 to 150 s each on 16 vCPUs (AMD EPYC).", "HSE06+rVV10 single point in our DFT code, started from r²SCAN+rVV10's, with searches for lower electronic states, 5 runs (1 to 72 atoms): 15 to 21 s each on one H200.", "single points in our DFT code, with searches for lower electronic states, by r²SCAN+rVV10 (71 atoms): 63 s on 16 vCPUs (Intel Xeon).", "r²SCAN+rVV10 relaxation of the solid metal in our DFT code (2 atoms): 15 s on 8 vCPUs (AMD EPYC)."]}